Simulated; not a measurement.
{"formula": "VPd3Pt2", "space_group": "Cmmm", "property": "orbital make-up of the electronic states", "method": {"name": "r²SCAN, with Löwdin's projections of the states", "program": "our DFT code", "known_error": "In our tests on 61 crystals, our DFT code and VASP agreed within 0.05 eV on a centre and 1 point on a share nine times in ten, but another choice of orbitals often changes a share by 10 to 60% of itself, and typically moves a centre by 0.1 eV, or by 0.3 for an early metal's d and 0.7 for a metal's p."}, "notes": ["Our DFT code projects the states on free atoms' orbitals, made orthogonal by Löwdin's method, and our own script averages over energy, so counts and shares are approximate.", "A shell's centre is the mean energy of the middle 80% of its filled states, over all its element's atoms, and its marks are the means around their 10% and 90% points. Its count includes its share of the bonds, so a formally empty shell has one too.", "Energies are from the Fermi level, and states are counted down to −12 eV, or −17 for V 3d. A shell may have gaps between its marks, so its centre is a mean and needn't be a level. Weight in a distant band can pull a mark far out, and the centre too.", "Densities of states are of both spins, and are converged to about 5%, except beside narrow peaks and in dips. Those at the Fermi level are averaged over about 0.1 eV, so beside a steep edge they take in its tail.", "The rest of the states lies in shells that aren't named, such as most elements' outer s, or in no orbital, as between the atoms. Most metals' empty p shells aren't projected on, so their neighbours' counts and shares take in part of that weight.", "These states are calculated without spin–orbit coupling, which would split Pt 5d.", "The remaining notes are on the crystal's structure and ground state.", "r²SCAN can give a metal moments that are too large, or that the real one lacks, and can choose the wrong order."], "structure": {"cell": {"a": 3.848, "b": 11.725, "c": 3.926}, "sites": [["V", "2a", 0, 0, 0], ["Pd", "2c", 0.5, 0, 0.5], ["Pd", "4j", 0, 0.1653, 0.5], ["Pt", "4i", 0, 0.3415, 0]], "relaxed_in": "r²SCAN", "starting_structure": "a calculated one from the Alexandria database"}, "values": {"filled_shells": {"V 3d": {"electrons_per_atom": 3.7, "centre_eV": -2.15, "lower_mark_eV": -5.1, "upper_mark_eV": -0.2}, "Pd 4d": {"electrons_per_atom": 9.2, "centre_eV": -3.14, "lower_mark_eV": -5.4, "upper_mark_eV": -0.9}, "Pt 5d": {"electrons_per_atom": 9.0, "centre_eV": -3.27, "lower_mark_eV": -5.4, "upper_mark_eV": -0.9}}, "states_at_the_fermi_level_per_eV_per_atom": 1.01, "mean_states_per_eV_per_atom_in_ranges_from_the_fermi_level": {"−1.5 to 0 eV": 1.16, "−0.3 to 0 eV": 1.32, "0 to 0.3 eV": 0.8, "0 to 1.5 eV": 0.71}, "shares_at_the_fermi_level_percent": {"Pd 4d": 35, "V 3d": 31, "Pt 5d": 27, "the rest": 7}, "states_at_the_fermi_level_per_eV_per_atom_of_its_element": {"V 3d": 1.86, "Pd 4d": 0.7, "Pt 5d": 0.81}}, "ground_state": {"method": "r²SCAN", "program": "our DFT code", "energy_above_hull_meV_per_atom": 27, "magnetic_order": "ferromagnetic"}, "notes_on_the_results": {"notes": ["Within 1.5 eV of the Fermi level the density of states, per eV and atom and averaged over about 0.1 eV, is highest (1.52) at −1.40 eV. Within 1.5 eV of the Fermi level it is lowest (0.45) at +1.20 eV."]}, "run_times": {"this_property": ["Our DFT code, r²SCAN single point with density of states (6 atoms, 900 k-points, 5,508-point k-mesh for the density of states, spin-polarised): 61 s on 16 vCPUs (AMD EPYC)."]}}